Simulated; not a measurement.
{"formula": "Sc3Ag2Zn", "space_group": "P-3m1", "property": "electric field gradients and quadrupole couplings", "method": {"name": "r²SCAN", "program": "dft", "known_error": "In our tests on 74 crystals, 83 quadrupole couplings of various elements lay typically 10% from the measured ones, and within 25% four times in five, though small ones can be far off."}, "notes": ["The gradients are for atoms at rest. Vzz is the tensor's principal value of largest size. A coupling is the size of eQVzz/h, for the isotope's tabulated quadrupole moment Q (Stone, IAEA, INDC(NDS)-0833, 2021). A site's number counts its element's sites in the structure's order."], "caution": "Some of these results are doubtful; see the notes after them.", "values": {"sites": {"Sc1": {"Vzz_1e21_V_per_m2": 0.26, "asymmetry": 0.0, "Vzz_axis": "along c (towards a neighbouring Ag)", "isotope": "45Sc", "quadrupole_coupling_size_MHz": 1.36, "highest_NQR_line_MHz": 0.291}, "Sc2": {"Vzz_1e21_V_per_m2": -0.15, "asymmetry": 0.0, "Vzz_axis": "along c (along its bonds to Ag and Zn)", "isotope": "45Sc", "quadrupole_coupling_size_MHz": 0.792, "highest_NQR_line_MHz": 0.17}, "Sc3": {"Vzz_1e21_V_per_m2": -0.18, "asymmetry": 0.0, "Vzz_axis": "along c (along its bonds to Ag and Zn)", "isotope": "45Sc", "quadrupole_coupling_size_MHz": 0.984, "highest_NQR_line_MHz": 0.211}, "Ag1": {"Vzz_1e21_V_per_m2": 0.55, "asymmetry": 0.0}, "Ag2": {"Vzz_1e21_V_per_m2": -1.0, "asymmetry": 0.0}, "Ag3": {"Vzz_1e21_V_per_m2": -0.17, "asymmetry": 0.0}, "Zn": {"Vzz_1e21_V_per_m2": -0.04}}}, "structure": {"cell": {"a": 4.794, "c": 11.751}, "sites": [["Sc", "2c", 0, 0, 0.2472], ["Sc", "2d", "1/3", "2/3", 0.0825], ["Sc", "2d", "1/3", "2/3", 0.5857], ["Ag", "1a", 0, 0, 0], ["Ag", "1b", 0, 0, 0.5], ["Ag", "2d", "1/3", "2/3", 0.3293], ["Zn", "2d", "1/3", "2/3", 0.8327]], "relaxed_in": "r²SCAN", "starting_structure": "a calculated one from the Alexandria database"}, "ground_state": {"method": "r²SCAN", "program": "dft", "energy_above_hull_meV_per_atom": 7, "magnetic_order": "none"}, "notes_on_the_results": {"notes": ["At Sc1, a coarser mesh of k-points changes the gradient by 6%.", "At Sc2, a coarser mesh of k-points changes the gradient by 14%.", "At Sc3, a coarser mesh of k-points changes the gradient by 12%.", "At Ag1, Ag2, Ag3 and Zn, a coarser mesh of k-points may change the gradient by up to a quarter, or by 0.04 × 10²¹ V/m² where it is small.", "At Zn the asymmetry comes out as 0.00, and 67Zn's coupling and highest NQR line as 0.117 and 0.035 MHz. Only Vzz is given as a value, and it shows only that the gradient is near zero, since in a metal so small a one may be mostly the k-mesh's noise.", "The remaining notes are on the crystal's structure and ground state.", "Another structure of this formula, one from Alexandria in space group P4/mmm, lies 7 meV per atom below the crystal."]}, "run_times": {"this_property": ["r²SCAN single point with electric field gradients, 2 runs (12 atoms): 13 s (540 k-points) and 25 s (882 k-points) on 16 vCPUs (Intel Xeon)."]}}